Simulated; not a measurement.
{"formula": "La2Co3NiAs4", "space_group": "P-4m2", "property": "magnetic moments under pressure", "method": {"name": "r²SCAN, from cells of slightly less and more volume with the shape and atoms relaxed, at 0 K", "program": "dft", "known_error": "In our tests of r²SCAN on three strongly magnetic metals, the net moment's fall with pressure was within 12% of the measured one in two of them, but three times too small in YFe₂, and in 29 crystals whose d ln m/d ln V was 1 or more, another meta-GGA found no magnetic order in half, and typically differed by a factor of two in the rest."}, "notes": ["The remaining notes are on the crystal's structure and ground state.", "r²SCAN puts the magnetic metals Cr, Fe and Co too low in energy beside many of their compounds, so one that has been made can seem unstable, most of all where that element is among its competing phases.", "r²SCAN can give a metal moments that are too large, or that the real one lacks, and can choose the wrong order."], "caution": "The crystal's structure or ground state is in some doubt; see the notes after the results.", "structure": {"cell": {"a": 4.21, "c": 9.484}, "sites": [["La", "2g", 0, 0.5, 0.2514], ["Co", "1a", 0, 0, 0], ["Co", "2g", 0, 0.5, 0.61], ["Ni", "1b", 0.5, 0.5, 0], ["As", "1c", 0.5, 0.5, 0.5], ["As", "1d", 0, 0, 0.5], ["As", "2g", 0, 0.5, 0.8648]], "relaxed_in": "r²SCAN", "starting_structure": "a calculated one from the Alexandria database"}, "values": {"log_moment_slope_with_log_volume": 1.4, "hydrostatic_bulk_modulus_GPa": 126}, "ground_state": {"method": "r²SCAN", "program": "dft", "energy_above_hull_meV_per_atom": 51, "magnetic_order": "antiferromagnetic", "kind_of_order_is_decided_in_this_method": false}, "notes_on_the_results": {"notes": ["With 2% less and more volume (steps of 0.02 in ln V), and the shape and atoms relaxed, in the same magnetic order, the pressure changes by +2.64 and −2.40 GPa, which is a bulk modulus of 126 GPa. Each 1% of volume changes a by 0.35% and c by 0.31%.", "The integral of the spin density's size, which is 0.23 μB per atom, changes by −2.72% when squeezed and by +2.90% when stretched, so d ln m/d ln V is 1.40.", "The remaining notes are on the crystal's structure and ground state.", "The magnetic order is undecided, since the lowest states are too close to rank with confidence."]}, "run_times": {"this_property": ["r²SCAN relaxation in a fixed cell, 5 runs (20 atoms, 288 k-points, spin-polarised): from 53 s (1 step) to 77 s (4 steps) on 16 vCPUs (AMD EPYC), summing to 5.5 min."]}}